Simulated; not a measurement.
{"formula": "SrAl2O4", "space_group": "P2_1", "property": "relaxed structure and ground state", "method": {"name": "vdW-DF2", "program": "VASP 6.6.1", "in_general": "The crystal is relaxed with density functional theory in VASP, a plane-wave PAW code, using vdW-DF2, a nonlocal van der Waals functional, with spin. DFT starts from a learned potential's guess (PET-MAD or PET-OMat) where that lies near the starting structure, and from the starting structure too where the guess goes far. A few collinear magnetic orders are tried wherever a moment survives, and the relaxation keeps the starting symmetry unless such an order lowers it. All this is at 0 K, for perfectly ordered crystals, without zero-point energy, spin–orbit coupling or a Hubbard U. VASP gives the energies, forces and stresses, and our own optimiser moves the atoms and the cell, with the stress corrected for the finite cutoff."}, "values": {"volume_Å3_per_atom": 14.53, "density_g_per_cm3": 3.36, "formation_energy_eV_per_atom": -3.476, "band_gap_eV": 3.94, "least_direct_gap_eV": 4.03, "magnetic_order": "none"}, "structure": {"cell": {"a": 5.268, "b": 8.999, "c": 8.596, "beta": 93.51}, "sites": [["Sr", "2a", 0.2023, 0, 0.0272], ["Sr", "2a", 0.2534, 0.9932, 0.487], ["Al", "2a", 0.2041, 0.3234, 0.3193], ["Al", "2a", 0.2214, 0.3235, 0.708], ["Al", "2a", 0.2732, 0.6541, 0.2002], ["Al", "2a", 0.2858, 0.6612, 0.8103], ["O", "2a", 0.0598, 0.1962, 0.825], ["O", "2a", 0.0919, 0.8242, 0.7957], ["O", "2a", 0.1027, 0.5071, 0.7349], ["O", "2a", 0.121, 0.2766, 0.512], ["O", "2a", 0.3482, 0.5018, 0.3262], ["O", "2a", 0.3552, 0.6073, 0.0084], ["O", "2a", 0.4131, 0.178, 0.2694], ["O", "2a", 0.4392, 0.8199, 0.2634]], "relaxed_in": "vdW-DF2", "starting_structure": "a measured one from the Crystallography Open Database", "before_relaxation": {"space_group": "P2_1", "cell": {"a": 5.163, "b": 8.816, "c": 8.447, "beta": 93.42}, "sites": [["Sr", "2a", 0.202, 0, 0.0292], ["Sr", "2a", 0.2507, 0.9929, 0.4905], ["Al", "2a", 0.2025, 0.3222, 0.3191], ["Al", "2a", 0.2236, 0.3244, 0.7087], ["Al", "2a", 0.2713, 0.6535, 0.2003], ["Al", "2a", 0.2842, 0.6615, 0.8105], ["O", "2a", 0.064, 0.1959, 0.826], ["O", "2a", 0.094, 0.8239, 0.794], ["O", "2a", 0.102, 0.5089, 0.735], ["O", "2a", 0.124, 0.2739, 0.513], ["O", "2a", 0.345, 0.4999, 0.327], ["O", "2a", 0.349, 0.6049, 0.01], ["O", "2a", 0.411, 0.1769, 0.264], ["O", "2a", 0.436, 0.8189, 0.265]]}}, "measured": ["Measured at an unlisted temperature: a = 5.163 Å, b = 8.816 Å, c = 8.447 Å and β = 93.42° (Zeitschrift für anorganische und allgemeine Chemie, 1981; COD 2002284). The relaxed volume is 6.0% larger. In the measured cell, the relaxed fractional coordinates put every atom within 0.05 Å of its measured place."], "notes_on_the_results": {"notes": ["Relaxed SrAl₂O₄: space group P2_1, 28 atoms in the primitive cell, 14.53 Å³ per atom, 3.36 g/cm³", "Neighbours: Sr1 has 7 O at 2.56 to 3.09 Å [1 more O at 3.35 Å]. Sr2 has 7 O (6 at 2.56 to 2.77 and 1 at 3.22 Å) [2 more O at 3.63 to 3.64 Å]. Al1, Al2, Al3 and Al4 have 4 O at 1.77 to 1.80 Å [AlO₄ tetrahedron, angles 102 to 115°]. O1 and O5 have 2 Al at 1.78 to 1.80 Å (125 to 127° apart) and 1 Sr at 2.56 Å. O2 and O6 have 2 Al at 1.78 to 1.79 Å (121 to 141° apart) and 2 Sr (1 at 2.56 to 2.58 and 1 at 3.09 to 3.22 Å). O3, O4, O7 and O8 have 2 Al at 1.77 to 1.80 Å (121 to 138° apart) and 2 Sr at 2.60 to 2.83 Å. The shortest Al–Al distance is 3.11 Å, Sr–Al 3.30 Å and Sr–Sr 3.95 Å.", "Formation energy: −3.476 eV per atom, from fcc Sr (space group Fm-3m), fcc Al (space group Fm-3m) and O₂ molecules.", "Magnetism: no moments survive from a start with parallel spins.", "Band gap (vdW-DF2): 3.94 eV, indirect, from the zone-boundary point k = (0.5, 0, 0) to Γ. The least direct gap is 4.03 eV, at Γ. Here k is in the reciprocal axes of the conventional cell."]}, "run_times": {"this_calculation": ["The learned potential PET-MAD, first guess at the structure, which DFT may not use (28 atoms): 14 s on 4 vCPUs (Intel Xeon).", "VASP, vdW-DF2 single point, 2 runs (28 atoms): 5.5 min (12 k-points, spin-polarised, light settings) and 6.5 min (54 k-points) on 32 vCPUs (AMD EPYC).", "The learned potential PET-OMat, finite-difference Hessian to precondition DFT's relaxation (28 atoms): 17 s on 4 vCPUs (AMD EPYC).", "VASP, vdW-DF2 relaxation (28 atoms, 12 k-points, 5 steps): 35 min on 32 vCPUs (AMD EPYC).", "VASP, vdW-DF2 single point with band energies (28 atoms, 24 k-points, bands at 97 k-points): 7.4 min on 32 vCPUs (Intel Xeon).", "Together these used 29 vCPU-hours."]}}